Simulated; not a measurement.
{"formula": "MgAgGa3", "space_group": "P2_1/m", "property": "optical response and colour of a metal", "method": {"name": "r²SCAN", "program": "dft", "known_error": "In our tests on 21 metals, its reflectance near 633 nm missed the measured one by 4 percentage points in the median, but by 19 to 28 in copper, TiN and AuAl₂, and in an earlier test by 38 in VN."}, "notes": ["The spectrum is that of independent particles, without local fields or spin–orbit coupling. The free electrons' damping isn't calculated, but taken as 0.1 eV. The transitions between bands are smeared by 0.1 eV, and their lifetimes, which would smooth peaks and dips, are left out.", "A reflectance is a flat surface's at normal incidence, and the colour is that of its mirror reflection in daylight. They and ε are means over polarisations. The film is free-standing and has that mean ε, and the sunlight is AM1.5G. The sphere is far smaller than the wavelength, and a value for a range is a mean over photon energy. The dip is the lowest clear local minimum from 390 to 750 nm, and its place is only rough.", "r²SCAN puts the filled d bands of Ag too high, so any transitions from them begin too low, in a true metal by some tenths of an eV.", "The lowest plasmon is taken as the first energy at which ε₁ rises through zero with an ε₂ under 2, or under 5 if that zero is sharp. The strongest peak of energy loss can lie far higher. Over 8 eV ε₁ often grazes zero, so the plasmon can be many eV wide, and another zero could have counted. Its energy hasn't been tested against measurement."], "caution": "The crystal's structure or ground state is in some doubt; see the notes after the results.", "structure": {"cell": {"a": 5.401, "b": 5.404, "c": 6.361, "beta": 103.76}, "sites": [["Mg", "2e", 0.1672, 0.25, 0.1681], ["Ag", "2e", 0.6249, 0.25, 1.0003], ["Ga", "2e", 0.9001, 0.25, 0.7065], ["Ga", "4f", 0.3219, 0.0093, 0.6329]], "relaxed_in": "r²SCAN", "starting_structure": "a calculated one from the Alexandria database"}, "values": {"unscreened_plasma_energy_of_free_electrons_eV": 6.2, "least_unscreened_plasma_energy_over_polarisations_eV": 5.62, "polarisation_of_plasmon_and_onset": "in the direction in which the crystal conducts best", "lowest_plasmon_eV": 12.75, "interband_onset_eV": null, "reflectance_percent": {"450 nm": 76, "550 nm": 74, "633 nm": 75, "650 nm": 75}, "permittivity_at_633_nm": {"ε1": -23, "ε2": 30}, "dip_in_reflectance": {"wavelength_nm": 580, "reflectance_percent": 74}, "interband_ε2": {"0.5 eV": 140, "0.75 eV": 97, "1 eV": 65, "1.25 eV": 48, "1.5 eV": 40, "2 eV": 29, "3 eV": 14, "5 eV": 2.8}, "plasmonic_quality_−ε1/ε2_at_633_nm": 0.74, "colour_CIELAB": {"L*": 89, "a*": 0, "b*": -2, "C*": 2}, "sunlight_absorbed_by_an_opaque_piece_percent": 23, "daylight_through_a_10_nm_film_percent": 12, "width_of_hyperbolic_range_eV": 0.0, "absorption_of_a_small_sphere_in_water_um2_per_um3": {"400 to 700 nm": 7.5, "700 to 1350 nm": 2.4}, "mean_interband_ε2_from_800_to_2500_nm": 73}, "ground_state": {"method": "r²SCAN", "program": "dft", "energy_above_hull_meV_per_atom": 53, "magnetic_order": "none"}, "notes_on_the_results": {"notes": ["The free electrons' plasma energy is 6.20 eV (6.6 perpendicular to the bc plane, 6.3 along b and 5.6 along c). The plasmon is given for light polarised in the direction in which the crystal conducts best. With the transitions between bands, the lowest plasmon lies at 12.75 eV, where that polarisation's ε₁ rises through zero and ε₂, with the free electrons' part, is 0.57.", "For light polarised in the direction in which the crystal conducts best, the ε₂ of the transitions between bands is already over 1 at 0.3 eV, the lowest energy that is looked at, so no onset is given. A clear window, in which it stays under 1 just above the plasmon, is looked for only where the plasmon lies under 5 eV.", "At 633 nm, by axis, ε is −32 + 29i at 5° from a, −25 + 32i along b and −11 + 29i nearly perpendicular to the ab plane. Depending on the polarisation, the reflectance runs from 67 to 80%, a contrast of 13 points.", "The absorption of a small sphere of it in water has no strong, clear peak between 0.5 and 5 eV, but rises to 93 μm² per μm³ by 5 eV. The sphere's plasmon needs ε₁ near −3.5 and a small ε₂.", "The remaining notes are on the crystal's structure and ground state.", "The crystal's relaxation moved far from the starting structure."]}, "run_times": {"this_property": ["r²SCAN single point with independent-particle optics (10 atoms, 336 k-points, 123 bands, k·p interpolation between the k-points): 66 s on 16 vCPUs (AMD EPYC)."]}}